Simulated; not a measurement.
{"formula": "CsPb2Br5", "space_group": "I4/mcm", "property": "a first look at the mean thermal expansion and, from orthorhombic up, each axis's", "method": {"name": "quasi-harmonic phonons in a learned potential, starting from the crystal as relaxed in r²SCAN+rVV10", "program": "the learned potential PET-MAD", "settings": {"potential": "PET-MAD"}, "in_general": "The potential, not DFT, relaxes the crystal, whose phonons are calculated with it pulled and pushed. Grüneisen's relation gives the expansion, at the volume of 0 K. A potential's phonons can change erratically with strain. Which axis expands most is often wrong. The potential gives the forces and stresses. Our own scripts relax the crystal and take its compliance and force constants by finite differences, phonopy interpolates those, and the scripts sum over the modes."}, "values": {"mean_linear_thermal_expansion_at_300_K_by_a_learned_potential_in_10⁻⁶/K": null, "mean_linear_thermal_expansion_from_300_to_1000_K_by_a_learned_potential_in_10⁻⁶/K": null, "mean_Grüneisen_parameter_at_300_K_by_a_learned_potential": null, "thermal_pressure_coefficient_at_300_K_by_a_learned_potential_in_MPa/K": null, "Reuss_bulk_modulus_at_300_K_by_a_learned_potential_in_GPa": null, "heat_capacity_at_constant_pressure_at_300_K_by_a_learned_potential_in_J/(K·mol_of_atoms)": null, "thermal_expansion_along_a_at_300_K_by_a_learned_potential_in_10⁻⁶/K": null, "thermal_expansion_along_b_at_300_K_by_a_learned_potential_in_10⁻⁶/K": null, "thermal_expansion_along_c_at_300_K_by_a_learned_potential_in_10⁻⁶/K": null}, "structure": {"cell": {"a": 8.452, "c": 14.983}, "sites": [["Cs", "4a", 0, 0, 0.25], ["Pb", "8h", 0.1653, 0.6653, 0], ["Br", "4c", 0, 0, 0], ["Br", "16l", 0.1527, 0.6527, 0.3691]], "relaxed_in": "r²SCAN+rVV10", "starting_structure": "a calculated one from the Materials Project"}, "notes_on_the_results": {"notes": ["Thermal expansion, quasi-harmonic to first order, in the learned potential PET-MAD, which learned r²SCAN: not settled, since on a structure that the potential relaxed and DFT didn't, the crystal's phonons, averaged over its pulls and pushes, have an imaginary mode of 7i cm⁻¹ at q = (1/8, 1/8, 0), which has 51% of its kinetic energy on Pb. It may be unstable, or turn so under a slight strain, but a potential can also invent such a mode. Here q is in the reciprocal axes of the conventional cell."]}, "run_times": {"this_calculation": ["The learned potential PET-MAD, relaxation (16 atoms): 15 s on 4 vCPUs (Intel Xeon).", "The learned potential PET-MAD, relaxation, and quasi-harmonic phonons in supercells (16-atom unit cell): 1.8 min on 4 vCPUs (Intel Xeon).", "Together these used 8.3 vCPU-minutes."]}}